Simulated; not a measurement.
{"formula": "Al6Ge5", "space_group": "R-3c", "property": "point defect", "of": {"defect": "P on Ge's site", "site": ["Ge", "12c", 0, 0, 0.1435]}, "method": {"name": "HSE06 supercell at one k-point, with the atoms held where r²SCAN left them after a search in PBEsol, and corrected for its size", "program": "VASP 6.6.1, with our DFT code for the band gap and the permittivities, and pydefect 0.10.1 for the correction", "known_error": "Twenty donors' levels were 0.13 eV from measured ones on average, but the eight deeper than 0.1 eV were 0.3 off and the worst 1.2."}, "notes": ["Charges from +1 to −1 were calculated, in a supercell of 66 atoms whose images lie 11.5 Å apart. There, at one mean-value k-point, away from Γ, VASP relaxed nine defect structures with PBEsol, and then, with r²SCAN, the best at each charge that the defect held. A relaxation stops, often at its first step in the second functional, once it is predicted to gain under 4 meV more in the first or 8 meV in the second, and that gain is counted. One that runs out of steps may have up to 50 meV left. The size correction (after Kumagai and Oba) uses a static permittivity of 32 to 49 by axis. Of two sites it is on the one that is lowest at a charge of +1, by 0.17 eV in PBEsol. Its other charges were started only there, and on another site its levels may differ.", "Only the nearest neighbours are listed, so longer bonds may be left out.", "A shallow level's depth isn't the hybrid's own, since the model takes its mass and permittivity from the study in r²SCAN."], "caution": "Some of these results are doubtful; see the notes after them.", "structure": {"cell": {"a": 11.456, "c": 11.665}, "sites": [["Al", "36f", 0.0763, 0.2388, 0.4091], ["Ge", "12c", 0, 0, 0.1435], ["Ge", "18e", 0.3498, 0, 0.25]], "relaxed_in": "r²SCAN", "starting_structure": "a calculated one from the Materials Project"}, "values": {"host_band_gap_eV": 0.83, "stable_charges": [1, 0], "transition_levels": [{"charges": "+1/0", "above_valence_band_eV": 0.83, "below_conduction_band_eV": 0.0, "kind": "shallow donor"}]}, "ground_state": {"method": "r²SCAN", "program": "our DFT code", "energy_above_hull_meV_per_atom": 47, "magnetic_order": "none"}, "notes_on_the_results": {"notes": ["VASP then ran HSE06 on two of the defect's structures and on the perfect cell, with the atoms held. Those are the states that were stable in r²SCAN or might become so, and the hybrid hasn't tested any other charge. The valence-band top is the perfect cell's highest level, moved by r²SCAN's step from its k-point to the true top, and the gap of 0.8 eV is HSE06's by our DFT code.", "As the Fermi level rises through the gap, the defect's charge goes from +1 to 0. (+1/0) is shallow: no deeper state of its electron was found, and a hydrogen-like model with a calculated band mass of 0.24 free-electron masses binds it by under 0.01 eV. No negative state was found to be stable in the gap.", "Counting from the valence-band top, the study from r²SCAN's energies, in the same gap, has (+1/0) shallow, under 0.01 eV from the conduction-band bottom by a hydrogen-like model.", "At a charge of +1, it has 1 Ge at 2.41 Å and 3 Al at 2.43 Å, where Ge had 1 Ge at 2.48 Å and 3 Al at 2.50 Å.", "In HSE06 some of the charge is in a band at a charge of 0, so that state is left out.", "At a charge of −1 the extra electrons spread widely from each of the search's usual starting structures that settled in PBEsol, whose conduction band lies too low. So four distorted starting structures were relaxed again at a k-point where that band lies 0.37 eV higher. None gave a settled structure with those electrons localised in the gap. A DX centre isn't ruled out.", "These further numbers aren't settled. A state at a charge of 0 isn't counted, since some of the charge is in a band. If it is counted, then by HSE06's own states, at +1 and 0, (+1/0) lies 0.14 eV inside the conduction band. The energy of so spread an electron depends on the cell. At its one k-point, the perfect crystal's lowest empty level lies 0.35 eV above the conduction-band bottom, and the electron gains up to 0.10 eV by exchange with itself.", "The remaining notes are on the crystal's structure and ground state.", "At its size, the gap in r²SCAN is typically 20 to 40% too narrow, by our tests, and can be under half the real one."]}, "run_times": {"this_property": ["Our DFT code, r²SCAN single point (22 atoms, 3×3×3 k-mesh): 7 s on 4 vCPUs (AMD EPYC).", "Our DFT code, HSE06 single point with band energies (22 atoms, 54 k-points, bands at 6 k-points): 5.0 min on 16 vCPUs (AMD EPYC).", "Our DFT code, r²SCAN single point with band energies (22 atoms, 54 k-points, bands at 4 k-points): 11 s on 4 vCPUs (AMD EPYC).", "Our DFT code, r²SCAN DFPT Γ-point phonons, permittivity and Born charges with their ground state (22 atoms, 54 k-points, 250-point k-mesh for the density and further k-points of its own for the field's response): 2.5 min on 16 vCPUs (AMD EPYC).", "pydefect, finite-size charge corrections, 9 runs: 2 to 3 s each on 4 vCPUs (AMD EPYC), summing to 25 s.", "Its runs, timed or not, include those on the perfect crystal, and the semilocal search for the defect's structures."]}}